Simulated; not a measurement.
{"formula": "Ba5P3", "space_group": "C2/m", "property": "relaxed structure and formation energy", "method": {"name": "r²SCAN+rVV10", "program": "dft"}, "notes": ["A learned potential took the relaxation's first steps, and DFT finished it. No distortion of lower symmetry was looked for, except any that an order of spins or orbitals brings, so the crystal may be unstable against one.", "A label such as Ba1 counts that element's sites, in the structure's order.", "The formation energy is relative to bcc Ba and black P (measured enthalpies usually start from red P or else from white P, which lies higher).", "Its gap is called direct or indirect in the zone of the magnetic cell, which is twice as large as the crystal's primitive cell and folds its bands.", "r²SCAN+rVV10 can choose the wrong magnetic order, or give one to a crystal that really has none."], "caution": "Some of these results are doubtful; see the notes after them.", "values": {"formation_energy_eV_per_atom": -1.14, "energy_above_hull_meV_per_atom": 51, "cohesive_energy_eV_per_atom": 3.86, "band_gap_eV": 0.12, "gap_is_direct": false, "least_direct_gap_eV": 0.23, "density_g_per_cm3": 4.6, "volume_Å3_per_atom": 35.19, "magnetic_order": "antiferromagnetic", "kind_of_order_is_decided_in_this_method": true, "net_moment_μB_per_formula_unit": 0.0, "dimensions_of_bonding": 3, "is_polar": false, "nearest_neighbours_Å": {"Ba–P": 3.15}, "neighbours": {"Ba1": "4 P (2 at 3.15 and 2 at 3.27 Å) [BaP₄, with angles of 94, 104, 113 and 119°]", "Ba2": "5 P at 3.19 to 3.56 Å [distorted BaP₅ trigonal bipyramid]", "Ba3": "5 P at 3.18 to 3.66 Å and 2 Ba at 3.61 Å", "P1": "8 Ba at 3.18 to 3.39 Å", "P2": "8 Ba at 3.24 to 3.66 Å", "P3": "8 Ba at 3.15 to 3.56 Å"}, "lowest_mixture_of_other_formulas": [{"formula": "Ba3P2", "space_group": "I-42d", "share_of_atoms": 0.938, "formation_energy_eV_per_atom": -1.259, "structure_is_from": "the Materials Project"}, {"formula": "Ba", "share_of_atoms": 0.062}], "energy_above_that_mixture_meV_per_atom": 40}, "structure": {"cell": {"a": 7.841, "b": 17, "c": 8.727, "beta": 104.55}, "sites": [["Ba", "4i", 0.2185, 0, 0.4656], ["Ba", "8j", 0.1885, 0.3078, 0.71], ["Ba", "8j", 0.2443, 0.1061, 0.9011], ["P", "4g", 0, 0.2476, 0], ["P", "4h", 0, 0.1598, 0.5], ["P", "4i", 0.4645, 0, 0.2299]], "relaxed_in": "r²SCAN+rVV10", "before_relaxation": {"source": "a calculated one from the Alexandria database", "space_group": "C2/m", "cell": {"a": 7.878, "b": 17.394, "c": 8.821, "beta": 105.02}, "sites": [["Ba", "4i", 0.2221, 0, 0.4656], ["Ba", "8j", 0.1875, 0.305, 0.7094], ["Ba", "8j", 0.2456, 0.1069, 0.8973], ["P", "4g", 0, 0.2479, 0], ["P", "4h", 0, 0.1575, 0.5], ["P", "4i", 0.4585, 0, 0.2255]]}}, "notes_on_the_results": {"notes": ["The hull is built from a list of measured and predicted phases of these elements, in the same method. Most of those were relaxed by a learned potential and then loosely by DFT, which in a few left the potential's cell as it was. Unlike the crystal, the competing phases and elements weren't searched for opposed orders of spins that no one atom holds, which could lower some of them.", "Through its 4 P, Ba1 shares edges with 6 Ba, and corners with 16 Ba (Ba–P–Ba 82 to 145°). Through its 5 P, Ba2 shares faces with 2 Ba, edges with 7 Ba, and corners with 15 Ba (Ba–P–Ba 78 to 162°). Through its 5 P, Ba3 shares faces with 3 Ba, edges with 6 Ba, and corners with 14 Ba (Ba–P–Ba 82 to 151°).", "The crystal lies 51 meV per atom above another structure of this formula, one built by analogy in space group P6_3/mcm. That structure has a formation energy of −1.191 eV per atom and 34.9 Å³ per atom, and is listed with 16 atoms in its primitive cell. On its own mesh of k-points, that structure's gap is 0.2 eV in r²SCAN+rVV10 (a full calculation may find another magnetic order, and a gap that differs by about 1 eV).", "Each spin is spread over several atoms or lies between them. The spin density's absolute value adds up to 0.62 μB per formula unit, and the moments within atomic spheres, without their signs, to 0.08. The state that counts as parallel spins has a net moment of 0.48 μB per formula unit.", "In its magnetic order, a distortion strains the crystal by up to 0.3% and shifts atoms by up to 0.02 Å, which is averaged out in the structure that is given.", "Its gap is about as narrow as the smearing of its occupations, which may have narrowed it somewhat."], "on_the_method": {"known_error": "On compounds with a large volume per atom in our tests, it missed measured formation enthalpies by 0.06 eV per atom and volumes by 1.7% on average. Its competing phases and elements may have used any of our builds. Put on one zero, their energies agreed within 0.13 meV per atom in nine of ten, but about one magnetic run in fifty ended in another state."}}, "run_times": {"relaxation_and_ground_state": ["The learned potential PET-MAD, first guess at the structure, which DFT may not use (16 atoms): 13 s on 4 vCPUs (AMD EPYC).", "r²SCAN+rVV10 single point, 10 runs (16 atoms): from 6 s (60 k-points, light settings) to 37 s (60 k-points, spin-polarised, light settings) on 16 vCPUs (AMD EPYC), summing to 2.9 min.", "r²SCAN+rVV10 relaxation, 5 runs (16 atoms): from 20 s (192 k-points, 2 steps) to 54 s (81 k-points, spin-polarised, 6 steps) on 16 vCPUs, summing to 3.1 min.", "r²SCAN+rVV10 single point, 17 runs (spin-polarised): from 32 s (16 atoms, 40 k-points, light settings) to 5.6 min (32 atoms, 20 k-points, light settings) on 4 vCPUs (Intel Xeon), summing to 30 min.", "r²SCAN+rVV10 single point, 4 runs (32 atoms, 96 k-points, spin-polarised): 1.8 to 4.2 min each on 16 vCPUs (Intel Xeon), summing to 13 min.", "r²SCAN+rVV10 single point (16 atoms, 192 k-points, spin-polarised): 27 min on 4 vCPUs (Intel Xeon).", "r²SCAN+rVV10 relaxation, 2 runs (32 atoms, spin-polarised): 1.9 min (96 k-points, 2 steps) and 4.7 min (45 k-points, 7 steps) on 16 vCPUs (Intel Xeon).", "r²SCAN+rVV10 single point with band energies, 3 runs (32 atoms, 96 k-points, spin-polarised): from 4.5 min (bands at 30 k-points) to 8.5 min (bands at 92 k-points) on 16 vCPUs (Intel Xeon), summing to 21 min.", "Together these used 16 vCPU-hours."]}}